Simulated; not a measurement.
{"formula": "ZnS", "space_group": "F-43m", "property": "a dopant's or impurity's charge states, levels and formation energy", "of": {"defect": "K on Zn's site"}, "series": ["Guests on Zn's site in ZnS (F-43m)", "K on Zn's site in different crystals"], "results": {"r²SCAN": {"method": {"name": "r²SCAN supercell at one k-point, searched from several starting structures in PBEsol, corrected for its size, and set against HSE06's band edges, with the energies of the states that are stable or nearly so from a larger supercell of 128 atoms", "program": "VASP 6.6.1 for the supercells and the alignment of the band edges, and our DFT code for the host's permittivities, gap in HSE06 and competing phases, with our own scripts for the search, the relaxations and the size correction", "known_error": "As it's run here, 23 levels of single acceptors were 0.20 eV from measured ones on average, or 48% of their mean depth, and mostly too deep. It gave no value for 1 more, which may be the harder ones. The tests of the method as it's run here weren't blind: the calculation, and our rules for which values count, were refined after results on those cases had been seen, though nothing was fitted to them. With earlier builds and no larger supercell, a blind test missed our pass mark on 15 acceptors, whose depths were 0.20 eV from measured ones on average (75% of the mean depth), and mostly too large. Localised holes have come out as much as 0.8 eV too deep, which for Zn in Ga₂O₃ was 108% of the measured depth. Formation energies were checked only for 8 interstitial 3d metals in Si, and were 0.43 eV (16%) from measured ones on average, and mostly too low.", "formation_energies": "They are VASP's, all raised by 0.03 eV, which is our DFT code's difference from it on single points at a charge of −1, each with its own elements. That is because VASP's PAW files here are lighter."}, "values": {"host_band_gap_in_HSE06_eV": 3.38, "stable_charges": [1, 0, -1], "transition_levels": [{"charges": "+1/0", "above_valence_band_eV": null, "below_conduction_band_eV": null}, {"charges": "0/-1", "rests_on": "the carrier's orbital in the distorted cell without it, which avoids self-interaction", "above_valence_band_eV": 0.84, "below_conduction_band_eV": 2.53, "kind": "hole localised at the defect"}], "formation_energy_with_fermi_level_at_valence_band_top_eV": {"+1": 2.33, "0": 2.78, "-1": 3.63}, "formation_energy_with_fermi_level_in_mid_gap_eV": 1.94, "growth_for_these_energies": {"favours_the_defect": "most", "chemical_potentials_from_elements_at_0_K_eV": {"K": -2.12, "Zn": -1.79}, "in_equilibrium_with": ["solid K₂S₃ from the Materials Project", "solid K₂Zn₃S₄ from the Materials Project"]}, "unpaired_electrons": {"+1": 0, "0": 1, "-1": 0}}, "bader_charges": {"method": "Bader's partition of r²SCAN's density in our DFT code, on VASP's structures and spins, in units of e. They are usually much smaller than formal charges.", "by_the_cell's_charge": {"+1": {"guest": 0.79, "atom_that_it_replaces": 0.97, "nearest_neighbours": [{"element": "Zn", "count": 4, "mean_charge": 0.96, "in_the_perfect_crystal": 0.97}, {"element": "S", "count": 6, "mean_charge": -0.92, "in_the_perfect_crystal": -0.97}]}, "−1": {"guest": 0.75, "atom_that_it_replaces": 0.97, "nearest_neighbours": [{"element": "S", "count": 4, "mean_charge": -1.04, "in_the_perfect_crystal": -0.97}]}}}, "second_code": {"method": "Our DFT code repeated the stable states in r²SCAN as single points on VASP's structures and spins, with its own PAW files and its own energies of the elements. It then searched each for a lower electronic state, with the spin free and the atoms held. The structures, the band edges, any change in a larger supercell and any hydrogen-like estimate are taken from the first calculation, so those aren't checked. For a localised carrier only the closed shell at its structure was repeated, since its energy is taken from that.", "levels_above_valence_band": {"(0/−1)": {"VASP_eV": 0.84, "dft_eV": 0.84, "difference_as_percent_of_the_gap": -0.2}}, "formation_energy_from_the_elements_in_mid_gap": {"VASP_eV": 1.58, "dft_eV": 1.6, "difference_as_percent": 1.8}, "search_by_charge": {"+1": "It found no state more than 0.05 eV lower.", "−1": "It found no state more than 0.05 eV lower."}}}, "HSE06": {"method": {"name": "HSE06 supercell at one k-point, with the atoms relaxed from where r²SCAN left them after a search in PBEsol, and corrected for its size, with r²SCAN's changes of energy in a larger supercell of 128 atoms", "program": "Our DFT code, after the semilocal runs in VASP 6.6.1, with our own scripts for the search, the relaxations and the size correction", "known_error": "As it's run here, 22 levels of single acceptors were 0.12 eV from measured ones on average, or 29% of their mean depth. It gave no value for 2 more, which may be the harder ones. The tests of the method as it's run here weren't blind: the calculation, and our rules for which values count, were refined after results on those cases had been seen, though nothing was fitted to them. It usually binds a localised hole less deeply than the study in r²SCAN does."}, "values": {"host_band_gap_eV": 3.38, "stable_charges": [1, -1], "transition_levels": [{"charges": "+1/-1", "above_valence_band_eV": 0.66, "below_conduction_band_eV": 2.71}]}}, "DD-RSH-CAM": {"method": {"name": "DD-RSH-CAM supercell at one k-point, with the atoms relaxed from where r²SCAN left them after a search in PBEsol, and corrected for its size, with r²SCAN's changes of energy in a larger supercell of 128 atoms", "program": "Our DFT code, after the semilocal runs in VASP 6.6.1, with our own scripts for the search, the relaxations and the size correction", "known_error": "As it's run here, 20 levels of single acceptors were 0.53 eV from measured ones on average, or 122% of their mean depth, and mostly too deep. We count that as a miss. It gave no value for 4 more, which may be the harder ones. The tests of the method as it's run here weren't blind: the calculation, and our rules for which values count, were refined after results on those cases had been seen, though nothing was fitted to them. Localised holes have come out over 1 eV too deep, which for Li in MgO is over 150% of the measured depth."}, "values": {"host_band_gap_eV": 4.09, "stable_charges": [1, -1], "further_charges_may_be_stable": true, "transition_levels": [{"charges": "+1/-1", "above_valence_band_eV": 1.12, "below_conduction_band_eV": 2.97}]}}}, "formation_energy_from_the_elements_in_mid_gap": {"about": "The guest comes from its element at 0 K, and any atom that it replaces returns to its own, so no compound limits their chemical potentials. The Fermi level is in the middle of HSE06's gap, and each method has its own lowest charge there. The elements have r²SCAN's structures and magnetic orders in each method, but for weak moments and moves worth under 0.05 eV, and any change that r²SCAN found in a larger supercell is added in each. Unless it's noted otherwise, the r²SCAN and rev-vdW-DF2 values are VASP's, shifted by our DFT code's difference from it on single points in r²SCAN. The HSE06 value comes from the same code and supercells as its levels, with no dispersion forces. The rev-vdW-DF2 value comes from single points in VASP on r²SCAN's structures and spins, at each charge within 0.5 eV of the lowest in r²SCAN. HSE06's and rev-vdW-DF2's formation energies haven't been checked against measurements.", "r²SCAN": {"program": "VASP, shifted towards our DFT code", "charge": -1, "energy_eV": 1.6}, "HSE06": {"program": "our DFT code", "charge": -1, "energy_eV": 1.93, "by_charge_with_fermi_level_at_valence_band_top_eV": {"+1": 2.29, "−1": 3.61}}, "rev-vdW-DF2": {"program": "VASP, shifted towards our DFT code", "charge": -1, "energy_eV": 1.53}, "agreement": {"on_the_sign": "they agree", "spread_eV": 0.4, "spread_as_percent_of_the_mean_size": 24}}, "explaining_quantities": {"about": "These are for the first supercell, and the charges that came out stable, except those whose energy is only an estimate. Each functional relaxes from the last one's structure, and stops once it's predicted to gain under 8 meV more (16 in r²SCAN, after its first step), so distances may be a few hundredths of an Å off its own minimum, or still the last one's. One k-point can split bonds that should be equal, by as much as 6% for a soft centre in a narrow gap, and so a splitting of that size doesn't show a real distortion. A guest's move off its site may be false too. Orbitals are Kohn–Sham ones at the supercell's one k-point, which misses the band edges, and count from that functional's own valence-band top with no correction for the cell's charge, so they aren't transition levels. The nearest atoms needn't all be bonded.", "host_band_edges_on_r²SCAN's_structure_with_the_mean_potentials_aligned": {"r²SCAN": {"valence_band_top_eV": 0.0, "conduction_band_bottom_eV": 2.7}, "HSE06": {"valence_band_top_eV": -0.45, "conduction_band_bottom_eV": 2.92}}, "host_static_permittivity_in_r²SCAN_principal_values": [8.5, 8.5, 8.5], "r²SCAN": {"moments_and_shares": "within VASP's atomic spheres", "nearest_atoms_of_the_replaced_atom_Å": {"S": [2.33, 2.33, 2.34, 2.34]}, "by_charge": {"+1": {"nearest_atoms_Å": {"S": [2.88, 2.9, 2.95, 2.95, 3.3, 3.3], "Zn": [3.34, 3.34, 3.41, 3.41]}, "guest_off_its_site_Å": 1.1, "largest_move_of_a_host_atom_Å": 1.19, "the_cell's_moment_μB": 0, "highest_filled_orbital": {"eV": -0.13, "percent_on_the_guest": 0}, "lowest_empty_orbital": {"eV": 2.29, "percent_on_the_guest": 6}}, "0": {"nearest_atoms_Å": {"S": [2.7, 2.7, 2.88, 2.88]}, "guest_off_its_site_Å": 0.9, "largest_move_of_a_host_atom_Å": 0.76, "percent_of_the_trapped_carrier_on_the_guest": 5}, "-1": {"no_atom_moved_in_this_functional": true, "nearest_atoms_Å": {"S": [2.69, 2.71, 2.75, 2.76]}, "guest_off_its_site_Å": 0.33, "largest_move_of_a_host_atom_Å": 0.63, "the_cell's_moment_μB": 0, "highest_filled_orbital": {"percent_on_the_guest": 5}, "lowest_empty_orbital": {"eV": 3.64, "percent_on_the_guest": 0}}}}, "HSE06": {"moments_and_shares": "Hirshfeld's and Voronoi's, in our DFT code", "nearest_atoms_of_the_replaced_atom_Å": {"S": [2.33, 2.33, 2.34, 2.34]}, "by_charge": {"+1": {"nearest_atoms_Å": {"S": [2.88, 2.9, 2.92, 2.93, 3.3, 3.3], "Zn": [3.35, 3.35, 3.41, 3.41]}, "guest_off_its_site_Å": 1.09, "largest_move_of_a_host_atom_Å": 1.18, "the_cell's_moment_μB": 0, "highest_filled_orbital": {"eV": -0.17, "percent_on_the_guest": 0}, "lowest_empty_orbital": {"eV": 3.26, "percent_on_the_guest": 5}}, "-1": {"nearest_atoms_Å": {"S": [2.7, 2.7, 2.72, 2.74]}, "guest_off_its_site_Å": 0.3, "largest_move_of_a_host_atom_Å": 0.61, "the_cell's_moment_μB": 0, "highest_filled_orbital": {"eV": 0.38, "percent_on_the_guest": 4}, "lowest_empty_orbital": {"eV": 4.36, "percent_on_the_guest": 0}}}}, "DD-RSH-CAM": {"moments_and_shares": "Hirshfeld's and Voronoi's, in our DFT code", "nearest_atoms_of_the_replaced_atom_Å": {"S": [2.33, 2.33, 2.34, 2.34]}, "by_charge": {"+1": {"nearest_atoms_Å": {"S": [2.88, 2.9, 2.91, 2.92, 3.25, 3.25], "Zn": [3.33, 3.33, 3.39, 3.39]}, "guest_off_its_site_Å": 1.12, "largest_move_of_a_host_atom_Å": 1.19, "the_cell's_moment_μB": 0, "highest_filled_orbital": {"eV": -0.15, "percent_on_the_guest": 1}, "lowest_empty_orbital": {"eV": 3.98, "percent_on_the_guest": 6}}, "-1": {"nearest_atoms_Å": {"S": [2.67, 2.69, 2.73, 2.74]}, "guest_off_its_site_Å": 0.32, "largest_move_of_a_host_atom_Å": 0.61, "the_cell's_moment_μB": 0, "highest_filled_orbital": {"eV": 0.47, "percent_on_the_guest": 5}, "lowest_empty_orbital": {"eV": 5.12, "percent_on_the_guest": 1}}}}}, "structure": {"host": {"relaxed_in": "r²SCAN", "relaxed_by": "our DFT code", "cell": {"a": 5.39}, "sites": [["Zn", "4a", 0, 0, 0], ["S", "4c", 0.25, 0.25, 0.25]], "starting_structure": "a measured one from the Crystallography Open Database"}, "defect_in_r²SCAN": {"supercell_vectors_Å": [[-8.085, 0.0, 8.085], [0.0, 8.085, 8.085], [-8.085, 8.085, 0.0]], "the_16_nearest_atoms_from_the_guest_by_charge_Å": {"+1": [["S", -2.0, -0.47, 2.02], ["S", 2.03, -0.53, -2.0], ["S", -1.42, 2.32, -1.14], ["S", 1.17, 2.3, 1.43], ["S", -1.41, -2.75, -1.15], ["S", 1.17, -2.74, 1.43], ["Zn", -0.11, -1.75, -2.84], ["Zn", 2.85, -1.73, 0.12], ["Zn", -0.23, -1.58, 3.01], ["Zn", -3.0, -1.59, 0.25], ["Zn", -2.81, 1.12, -2.49], ["Zn", 2.51, 1.12, 2.82], ["Zn", 2.58, 1.67, -2.56], ["S", -1.44, -0.23, -3.9], ["Zn", -2.77, 1.44, 2.79], ["S", 3.93, -0.23, 1.47]], "0": [["S", 1.82, -0.73, -1.85], ["S", -1.85, -0.71, 1.83], ["S", 1.31, 2.2, 1.32], ["S", -1.35, 2.18, -1.33], ["Zn", 2.84, -1.85, -0.08], ["Zn", -0.09, -1.84, 2.85], ["Zn", -2.88, -1.83, 0.06], ["Zn", 0.05, -1.84, -2.87], ["S", 1.29, -3.0, 1.3], ["S", -1.33, -2.99, -1.31], ["Zn", 2.64, 0.94, 2.66], ["Zn", -2.69, 0.93, -2.67], ["Zn", 2.77, 1.1, -2.8], ["Zn", -2.82, 1.1, 2.79], ["S", 4.03, -0.44, 1.32], ["S", 1.3, -0.43, 4.05]], "-1": [["S", 1.59, -1.42, -1.64], ["S", -1.72, -1.29, 1.65], ["S", 1.37, 1.8, 1.56], ["S", -1.6, 1.77, -1.4], ["Zn", 2.64, -2.47, 0.06], ["Zn", -0.13, -2.46, -2.69], ["Zn", -0.15, -2.44, 2.81], ["Zn", 2.62, 0.3, -2.68], ["Zn", -2.87, -2.44, 0.09], ["Zn", 2.58, 0.33, 2.78], ["Zn", -2.83, 0.32, -2.63], ["Zn", 2.57, 3.0, 0.08], ["Zn", -0.14, 2.99, -2.62], ["Zn", -2.84, 0.3, 2.78], ["Zn", -0.13, 2.99, 2.76], ["Zn", -2.8, 2.98, 0.07]]}}}, "notes": {"on all the methods": ["Charges from +1 to −1 were calculated, in a supercell of 54 atoms whose images lie 11.4 Å apart. There, at one mean-value k-point, away from Γ, VASP relaxed 41 defect structures with PBEsol, and then, with r²SCAN, the best at each charge that the defect held. A relaxation stops, often at its first step in the second functional, once it is predicted to gain under 4 meV more in the first or 8 meV in the second (16 after its first step), and that gain is counted. One that runs out of steps may have up to 50 meV left. The size correction (after Kumagai and Oba) uses a static permittivity of 8.5. Of the structures in PBEsol, 28 began from random distortions, at charges of +1, 0 and −1. Where PBEsol left other forms near the best there, the lowest few were relaxed in r²SCAN too. Last, three in PBEsol began from the best structure of a nearby charge. That stage found no clearly lower state that is counted. Since the first supercell's size can decide between close structures, one more of them, at a charge of −1, was relaxed in r²SCAN in a larger one too. No clearly lower state came of that.", "This K has no valence electron left to give once the defect's charge is −1, so at +1 the further holes are on the host's atoms.", "Only the nearest neighbours are listed, so longer bonds may be left out.", "Every value leaves out spin–orbit coupling, which in r²SCAN narrows the host's gap by 0.02 eV (1%).", "The host was relaxed with its symmetry kept. On a coarser k-mesh that both codes took, VASP's gap with the supercell's PAW files differs from our DFT code's in HSE06 by −0.023 eV (−0.7%), and in DD-RSH-CAM by −0.018 eV (−0.4%).", "DD-RSH-CAM's share of exact exchange comes from the electronic permittivity in r²SCAN, and wasn't made self-consistent. Fitted to the screening in the random-phase approximation on r²SCAN's bands, its inverse range is 1.30 Å⁻¹.", "The search can still miss a lower structure. In 91 settled defects of a random sample, twelve further random starting structures at each charge that they held lowered the least energy at some Fermi level by over 0.1 eV in 11, in r²SCAN's first supercell. The median of those falls was 0.4 eV (17% of the gap), and the largest 1.9 eV. Counting unstable charges too, 27 of 424 states fell by over 0.1 eV. This record's values include no such further random structures.", "To scale any error here, 0.1 eV is 3% of this crystal's gap in HSE06. The tests and other runs of ours that the methods' notes cite mostly used earlier builds of the programs."], "on r²SCAN": ["Aligned by the mean electrostatic potential, HSE06's valence-band top lies 0.45 eV below r²SCAN's, and its conduction-band bottom 0.22 eV above r²SCAN's, whose gap is 2.70 eV with the supercell's settings. Unless it is said below, a deep level stays put while those edges move, so its depth changes by that edge's shift.", "With r²SCAN, VASP also relaxed the states that are stable or nearly so in a larger supercell, of 128 atoms whose images lie 15.2 Å apart, and corrected them likewise. That changed their energies by +0.43 eV at +1, +0.05 eV at 0, +0.16 eV at 0 with the hole trapped and −0.27 eV at −1. The results include those changes, while the structures and the relaxation that follows a capture are the first cell's. Any other charge takes the change of the nearest one that was repeated without a trapped carrier. Counting from the valence-band top, the first cell alone gave (+1/0) unsettled at 0.71 eV; (0/−1) at 1.27 eV. A still larger cell might move (0/−1) and the formation energy by up to as much again, either way.", "The level (+1/0) isn't settled, since if the localised hole comes out too deep, it comes out too near the valence band. The crossing (+1/−1) doesn't depend on that, and lies 0.65 eV above the valence-band top. At the level (0/−1) the hole is localised on and around one S (one with 1 K and 3 Zn neighbours). Its energy is taken from the orbital that it empties, in the distorted cell with that orbital filled, since r²SCAN would spread it out, and moves with the valence-band top from r²SCAN to HSE06.", "At a charge of −1, it has 4 S at 2.69 to 2.76 Å, where Zn had 4 S at 2.33 Å, and lies 0.3 Å off the site. At a charge of +1, it has 6 S at 2.88 to 3.30 Å and 4 Zn at 3.34 to 3.41 Å, where Zn had 4 S at 2.33 Å, and lies 1.1 Å off the site, and one S atom has moved 1.2 Å away from the defect's site, and two S have formed a bond of 2.15 Å. At a charge of 0 the defect has the localised hole. 27% of its orbital is on one S, with 50% in all on two more S, up to 5.2 Å away. The first S's 3 bonds to Zn, of 2.26 Å, lengthen by between 0.01 and 0.07 Å, and its bond to K, of 2.69 Å, lengthens by 0.01 Å. The S moves 0.24 Å relative to those neighbours.", "The following capture's numbers are only for information, and aren't settled, since the carrier is loosely trapped, and in an earlier test in GaN such a one's emission came out 0.8 eV too low, or 23% of its gap. At a charge of 0 the defect can capture an electron from the conduction-band bottom, which frees 2.54 eV. Of that relaxation, 0.15 eV is the correction for the cell's size, mostly for the ions' polarisation beyond it. The motion and its forces are only those within the cell. By the forces that set off that motion, the phonons' mean energy is 25 meV, and so the Huang–Rhys factor is 23. That makes the band 0.28 eV wide at half its height in the cold, and 0.42 eV at 300 K. The two states' parabolas cross 1.7 eV up, which is the classical barrier to capture without light. Any error in HSE06's gap passes into these energies.", "These numbers aren't settled, and are only for information. Counted from the valence-band top, the runs put the level (+1/0) at 0.45 eV.", "The supercell's shape and volume were held, and the strain around this K reaches its images, so the formation energies may be too high or too low.", "In GaN, two holes that spread as far over their neighbours as this one still came out about 0.2 eV too deep, or 6% of its gap, in the larger supercell. The charge 0 is stable by only 0.20 eV, which is within this method's error, so it may not be stable at all. HSE06 often makes so wide a gap too narrow, by a few tenths of an eV or, in the widest, by over 2 eV, so levels may lie further from one edge or both than is given, and one just inside the true gap may be missed. The edges' error also passes into the formation energies of charged states, and of those with a shallow or localised carrier.", "The chemical potentials rest on energies at 0 K in r²SCAN, by our DFT code, of the elements, the host and any competing phases, each relaxed within its symmetry and searched for lower magnetic states in small cells. Those phases were picked from lists of known and predicted crystals by earlier calculations and learned potentials' estimates, so one may have been missed. Unmeasured cells that seem to be only the host with a little of the guest weren't counted.", "The potentials depend on a compound of which our lists have no measured structure. If it isn't really so stable, the defect would usually cost less."], "on HSE06": ["Our DFT code then relaxed the perfect cell and four of the defect's structures in HSE06, on the same lattice. The perfect cell's atoms hardly moved. The valence-band top is the perfect cell's highest level, moved by HSE06's step from its k-point to the true top, and the gap of 3.4 eV is HSE06's by our DFT code.", "At each structure's end our DFT code searched for a lower electronic state, with the net spin free. The atoms were held in that search, so it can miss a state that is lower only once they have moved. For the states that count it found none more than 0.03 eV lower.", "With r²SCAN, VASP also relaxed the states that are stable or nearly so in a larger supercell, of 128 atoms whose images lie 15.2 Å apart, and corrected them likewise. That changed their energies by +0.43 eV at +1, +0.16 eV at 0 and −0.27 eV at −1. HSE06 wasn't run in that cell, and its energies at those charges are given the same changes. A still larger cell might move a level by up to as much again, either way. Any other charge takes the change of the nearest one that was repeated without a trapped carrier. Where its own hole is spread and not trapped, that state takes the change of the one without it.", "As the Fermi level rises through the gap, the defect's charge goes from +1 to −1. (+1/−1) lies 0.66 eV above the valence-band top and 2.71 eV below the conduction-band bottom. It takes more than one electron at once (negative U), and there the charge 0 lies 0.10 eV higher.", "Counting from the valence-band top, the study from r²SCAN's energies, in the same gap, has (+1/0) unsettled at 0.45 eV; (0/−1) at 0.84 eV. That study's energy at a charge of 0 isn't plain r²SCAN's, whose self-interaction tends to spread a carrier. The trapped hole's energy is taken from its orbital, as calculated in the same structure without that carrier.", "At a charge of −1, it has 4 S at 2.70 to 2.74 Å, where Zn had 4 S at 2.33 Å, and lies 0.3 Å off the site. At a charge of +1, it has 6 S at 2.88 to 3.30 Å and 4 Zn at 3.35 to 3.41 Å, where Zn had 4 S at 2.33 Å, and lies 1.1 Å off the site, and one S atom has moved 1.2 Å away from the defect's site, and two S have formed a bond of 2.12 Å.", "The defect's own relaxation in HSE06 gained 0.01 eV at +1, 0.01 eV at 0 and 0.00 eV at −1. With self-interaction taken out, the study in r²SCAN traps a hole 0.84 eV from the valence-band top, at a charge of 0. Methods can differ by half an eV or more on such a carrier, even on one structure.", "The following capture's numbers are only for information, and aren't settled, since one of its two states isn't counted as stable. At a charge of 0 the defect can capture an electron from the conduction-band bottom, which frees 2.81 eV. The atoms then move, by 7.2 amu^½ Å in mass-weighted distance, and give 0.56 eV to phonons, so the emission peaks at 2.25 eV. Of that relaxation, 0.09 eV is the correction for the cell's size, mostly for the ions' polarisation beyond it. The motion and its forces are only those within the cell. By the forces that set off that motion, the phonons' mean energy is 26 meV, and so the Huang–Rhys factor is 22. That makes the band 0.28 eV wide at half its height in the cold, and 0.42 eV at 300 K. The two states' parabolas cross 2.2 eV up, which is the classical barrier to capture without light. Any error in HSE06's gap passes into these energies. This capture is at the level (0/−1), 0.56 eV above the valence-band top and 2.81 eV below the conduction-band bottom. That isn't among the levels above, since the state at a charge of 0 misses being stable by 0.10 eV where it comes nearest. In that state, with one unpaired electron and 82% of the atoms' spin on three S, it has 4 S at 2.73 to 2.87 Å, where Zn had 4 S at 2.33 Å, and lies 0.9 Å off the site, and 2 S atoms have moved 0.8 Å away from the defect's site.", "HSE06 often makes so wide a gap too narrow, by a few tenths of an eV or, in the widest, by over 2 eV, so levels may lie further from one edge or both than is given, and one just inside the true gap may be missed."], "on DD-RSH-CAM": ["Our DFT code then relaxed the perfect cell and four of the defect's structures in DD-RSH-CAM, on the same lattice. The perfect cell's atoms hardly moved. The valence-band top is the perfect cell's highest level, moved by DD-RSH-CAM's step from its k-point to the true top, and the gap of 4.1 eV is DD-RSH-CAM's by our DFT code. DD-RSH-CAM's share of exact exchange falls from 100% at short range to 18% at long range, which is the inverse of the crystal's electronic permittivity, and is half way between at 0.4 Å.", "At each structure's end our DFT code searched for a lower electronic state, with the net spin free. The atoms were held in that search, so it can miss a state that is lower only once they have moved. For the states that count it found none more than 0.03 eV lower.", "With r²SCAN, VASP also relaxed the states that are stable or nearly so in a larger supercell, of 128 atoms whose images lie 15.2 Å apart, and corrected them likewise. That changed their energies by +0.43 eV at +1, +0.16 eV at 0 and −0.27 eV at −1. DD-RSH-CAM wasn't run in that cell, and its energies at those charges are given the same changes. A still larger cell might move a level by up to as much again, either way. Any other charge takes the change of the nearest one that was repeated without a trapped carrier. Where its own hole is spread and not trapped, that state takes the change of the one without it.", "As the Fermi level rises through the gap, the defect's charge goes from +1 to −1. (+1/−1) lies 1.12 eV above the valence-band top and 2.97 eV below the conduction-band bottom. It takes more than one electron at once, but there the charge 0 lies 0.09 eV higher, so near that a negative U isn't shown.", "Counting from the valence-band top, the study from r²SCAN's energies, in HSE06's gap of 3.4 eV, has (+1/0) unsettled at 0.45 eV; (0/−1) at 0.84 eV. That puts (0/−1) 2.54 eV below HSE06's conduction-band bottom. That study's energy at a charge of 0 isn't plain r²SCAN's, whose self-interaction tends to spread a carrier. The trapped hole's energy is taken from its orbital, as calculated in the same structure without that carrier.", "At a charge of −1, it has 4 S at 2.67 to 2.74 Å, where Zn had 4 S at 2.33 Å, and lies 0.3 Å off the site. At a charge of +1, it has 6 S at 2.88 to 3.25 Å and 4 Zn at 3.33 to 3.39 Å, where Zn had 4 S at 2.33 Å, and lies 1.1 Å off the site, and one S atom has moved 1.2 Å away from the defect's site, and two S have formed a bond of 2.11 Å.", "The defect's own relaxation in DD-RSH-CAM gained 0.04 eV at +1, 0.04 eV at 0 and 0.01 eV at −1. With self-interaction taken out, the study in r²SCAN traps a hole 0.84 eV from the valence-band top, at a charge of 0. Methods can differ by half an eV or more on such a carrier, even on one structure.", "The following capture's numbers are only for information, and aren't settled, since one of its two states isn't counted as stable. At a charge of 0 the defect can capture an electron from the conduction-band bottom, which frees 3.06 eV. The atoms then move, by 7.8 amu^½ Å in mass-weighted distance, and give 0.62 eV to phonons, so the emission peaks at 2.45 eV. Of that relaxation, 0.09 eV is the correction for the cell's size, mostly for the ions' polarisation beyond it. The motion and its forces are only those within the cell. By the forces that set off that motion, the phonons' mean energy is 27 meV, and so the Huang–Rhys factor is 23. That makes the band 0.30 eV wide at half its height in the cold, and 0.44 eV at 300 K. The two states' parabolas cross 2.4 eV up, which is the classical barrier to capture without light. Any error in DD-RSH-CAM's gap passes into these energies. This capture is at the level (0/−1), 1.03 eV above the valence-band top and 3.06 eV below the conduction-band bottom. That isn't among the levels above, since the state at a charge of 0 misses being stable by 0.09 eV where it comes nearest. In that state, with one unpaired electron and 86% of the atoms' spin on three S, it has 4 S at 2.73 to 2.87 Å, where Zn had 4 S at 2.33 Å, and lies 1.0 Å off the site, and 2 S atoms have moved 0.8 Å away from the defect's site."]}, "run_times": ["HSE06 single point, with a search for lower states, in our DFT code, 2 runs (54 atoms): 109 to 116 s each on 8 vCPUs (AMD EPYC, Intel Xeon).", "HSE06 relaxation, with a search for lower states, in our DFT code, 5 runs (54 atoms): 53 to 579 s each on 8 vCPUs (AMD EPYC, Intel Xeon).", "HSE06 band edges of the host in our DFT code (2 atoms): 4 s on 16 vCPUs (AMD EPYC).", "DD-RSH-CAM single point, with a search for lower states, in our DFT code, 2 runs (54 atoms): 55 to 165 s each on 8 vCPUs (AMD EPYC).", "DD-RSH-CAM relaxation, with a search for lower states, in our DFT code, 5 runs (54 atoms): 70 to 710 s each on 8 vCPUs (AMD EPYC, Intel Xeon).", "DD-RSH-CAM band edges of the host in our DFT code (2 atoms): 7 s on 16 vCPUs (AMD EPYC).", "HSE06 single point of a reference in our DFT code, 2 runs (1 to 2 atoms): 9 to 15 s each on 8 vCPUs (AMD EPYC).", "r²SCAN single point, with a search for lower states, in our DFT code, 4 runs (54 atoms): 36 to 119 s each on 8 vCPUs (AMD EPYC, Intel Xeon).", "r²SCAN single point of a reference in our DFT code, 2 runs (1 to 2 atoms): 3 to 6 s each on 8 vCPUs (AMD EPYC)."]}